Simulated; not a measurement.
{"formula": "SiAsS3", "space_group": "C2/m", "property": "Seebeck coefficient against doping and temperature", "of": {"carriers": "holes"}, "method": {"name": "Boltzmann equation at a constant relaxation time, on r²SCAN's bands with spin–orbit coupling and without rVV10", "program": "The DFT code and BoltzTraP2 26.3.1", "known_error": "In our only tests with gaps over 1 eV in r²SCAN, on three oxides and TiCoSb, whose gaps reach 2.2 eV, it fell short of all 14 measured coefficients, typically by a third. Our checks add no k-points between the lines that a note describes, so a value can occasionally be off by several times what they show, above all where many bands cross near an edge, as in a supercell."}, "notes": ["Each mass is that of one parabolic band with as many holes and the same conductivity or Seebeck coefficient.", "The values without an axis are for grains of all orientations side by side. In so low a symmetry the axes are the conductivity's principal ones, which are found anew at each doping and temperature.", "While one sign of carrier conducts, the coefficient depends on how the relaxation time changes with energy, and not on its length. The second set of values has scattering in proportion to the density of states, which in doped crystals missed measurements by more, nearly always falling short, and sometimes had the wrong sign.", "The highest power factor is sought among the dopings of 10¹⁷ to 10²¹ per cm³ that give the coefficient the carriers' own sign, and leave the Fermi level within 0.5 eV of the gap.", "Doping only moves the Fermi level in the static crystal's bands, which is crude at 10²¹ per cm³. Phonon drag and polarons are left out, and whether the crystal can be so doped or so heated isn't calculated.", "The remaining notes are on the crystal's structure and ground state.", "The gap in r²SCAN+rVV10 is typically 20 to 30% too narrow, by our tests."], "structure": {"cell": {"a": 13.518, "b": 3.459, "c": 9.608, "beta": 96.92}, "sites": [["Si", "4i", 0.0934, 0, 0.3086], ["As", "4i", 0.4088, 0, 0.0438], ["S", "4i", 0.0616, 0, 0.7626], ["S", "4i", 0.1726, 0, 0.1316], ["S", "4i", 0.3669, 0, 0.5594]], "relaxed_in": "r²SCAN+rVV10", "starting_structure": "a calculated one from the Alexandria database"}, "values": {"net_doping_per_cm3": [1e+18, 1e+19, 1e+20, 1e+21], "seebeck_coefficient_microvolt_per_K": {"300 K": [617, 420, 228, 69], "600 K": [697, 499, 302, 115], "900 K": [737, 538, 340, 148]}, "seebeck_coefficient_with_scattering_by_density_of_states_microvolt_per_K": {"300 K": [570, 373, 185, 56], "600 K": [664, 466, 271, 100], "900 K": [710, 511, 314, 127]}, "seebeck_coefficient_by_axis_microvolt_per_K": {"best conducting": {"300 K": [620, 423, 234, 79], "600 K": [710, 512, 316, 129], "900 K": [753, 555, 357, 164]}, "second": {"300 K": [604, 406, 212, 42], "600 K": [666, 468, 270, 82], "900 K": [698, 500, 302, 111]}, "third": {"300 K": [633, 435, 239, 67], "600 K": [699, 500, 302, 102], "900 K": [728, 529, 330, 122]}}, "conductivity_over_relaxation_time_1e18_per_ohm_m_s": {"300 K": [0.021, 0.21, 2.0, 18], "600 K": [0.019, 0.19, 1.9, 17], "900 K": [0.017, 0.17, 1.7, 16]}, "conductivity_over_relaxation_time_by_axis_1e18_per_ohm_m_s": {"best conducting": {"300 K": [0.034, 0.34, 3.3, 33], "600 K": [0.032, 0.32, 3.2, 32], "900 K": [0.032, 0.32, 3.2, 31]}, "second": {"300 K": [0.02, 0.2, 1.9, 13], "600 K": [0.015, 0.15, 1.4, 11], "900 K": [0.012, 0.12, 1.1, 8.8]}, "third": {"300 K": [0.0093, 0.094, 0.96, 9.0], "600 K": [0.009, 0.09, 0.9, 8.1], "900 K": [0.0081, 0.081, 0.8, 7.0]}}, "undoped_seebeck_coefficient_microvolt_per_K": {"900 K": 117}, "undoped_seebeck_coefficient_with_scattering_by_density_of_states_microvolt_per_K": {"900 K": 72}, "undoped_seebeck_coefficient_by_axis_microvolt_per_K": {"best conducting": {"900 K": 611}, "second": {"900 K": -526}, "third": {"900 K": 204}}, "undoped_conductivity_over_relaxation_time_1e18_per_ohm_m_s": {"900 K": 8.2e-05}, "undoped_conductivity_over_relaxation_time_by_axis_1e18_per_ohm_m_s": {"best conducting": {"900 K": 0.00011}, "second": {"900 K": 9.2e-05}, "third": {"900 K": 4.3e-05}}, "undoped_carriers_of_each_sign_per_cm3": {"900 K": 2600000000000000.0}, "fermi_level_below_the_valence_band_top_eV": {"300 K": [-0.12, -0.06, 0.0, 0.12], "600 K": [-0.3, -0.18, -0.06, 0.11], "900 K": [-0.5, -0.32, -0.13, 0.09]}, "conductivity_mass_in_electron_masses": {"300 K": [1.3, 1.3, 1.4, 1.6], "600 K": [1.5, 1.5, 1.5, 1.7], "900 K": [1.6, 1.6, 1.7, 1.8]}, "seebeck_mass_in_electron_masses": {"300 K": [2.6, 2.6, 2.6, 2.4], "600 K": [2.4, 2.4, 2.4, 2.1], "900 K": [2.2, 2.2, 2.2, 2.0]}, "highest_power_factor_over_relaxation_time_1e10_W_per_m_K2_s": {"300 K": 13, "600 K": 25, "900 K": 35}, "doping_at_that_power_factor_per_cm3": {"300 K": 3e+20, "600 K": 5e+20, "900 K": 7e+20}, "seebeck_coefficient_at_that_power_factor_microvolt_per_K": {"300 K": 147, "600 K": 169, "900 K": 176}, "gap_of_these_bands_eV": 1.9}, "ground_state": {"method": "r²SCAN+rVV10", "program": "dft", "energy_above_hull_meV_per_atom": 97, "magnetic_order": "none"}, "notes_on_the_results": {"notes": ["The bands have a gap of 1.90 eV, against a gap of 1.95 eV without spin–orbit coupling.", "Within 0.3 eV of their top, the valence bands have maxima at a point near k = (0, 0.09, 0.5) (2 valleys) and at a point near k = (0.01, 0.06, −0.5) (2 valleys, 0.26 eV lower). Here k is in the reciprocal axes of the conventional cell. Valleys with a barrier of under 15 meV between them count as one. Where two bands cross, the interpolation can make the crossing look like a valley.", "The sums count the calculated bands' states within 1.2 eV of the band edges, with BoltzTraP2's limit on the Fermi function's argument (fd._FD_XMAX) set to 60. For the second set, our script finds the mean squared velocity at each energy in bins of 0.005 meV, on up to eight randomly shifted k-meshes.", "BoltzTraP2 interpolated the bands from 1,776 k-points that symmetry leaves distinct, and misses further points near the edges by about 1 meV. The crystal's lattice planes lie up to 9.5 Å apart, so each k-point near a band edge was put on a line of 16 across the zone, at right angles to those planes. As a check, the sums were repeated with lines of half as many, and with a Fourier series that is smoother from one line to the next, each time with other random shifts. That changes the given tables of Seebeck coefficients and conductivities by 1% or less, with a coefficient's size taken as at least 86 μV/K and at most 500.", "The undoped values hang on the gap, and the coefficient above all on the assumption that electrons and holes have the same relaxation time. At 900 K they hold only for a perfect crystal, since a real one's defects can outnumber so few carriers. At 300 and 600 K so few carriers cross the gap that they aren't given."]}, "run_times": {"this_property": ["r²SCAN single point, 2 runs (10 atoms): 8 s (60 k-points) and 20 s (180 k-points) on 4 vCPUs.", "r²SCAN single point with band energies (10 atoms, 60 k-points, bands at 89 k-points): 7 s on 16 vCPUs (AMD EPYC).", "r²SCAN single point with band energies, 3 runs (10 atoms, 60 k-points): from 10 s (bands at 30 k-points) to 18 s (bands at 59 k-points) on 4 vCPUs, summing to 39 s.", "r²SCAN+SOC single point with band energies, 3 runs (10 atoms, 60 k-points): from 14 s (bands at 56 k-points) to 32 s (bands at 197 k-points) on 16 vCPUs (AMD EPYC), summing to 77 s.", "r²SCAN+SOC single point with band energies, 6 runs (10 atoms, 60 k-points): from 69 s (bands at 218 k-points) to 95 s (bands at 219 k-points) on 16 vCPUs (Intel Xeon), summing to 8.5 min.", "BoltzTraP2, band interpolation and Boltzmann transport, 3 runs (10 atoms, 8 bands): from 14 s (899 irreducible k-points) to 27 s (1,776 irreducible k-points) on 4 vCPUs, summing to 60 s.", "BoltzTraP2, band interpolation and search for valleys (10 atoms, 8 bands, 469 irreducible k-points): 5 s on 4 vCPUs (AMD EPYC).", "Together these used 2.8 vCPU-hours."]}}